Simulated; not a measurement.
{"step": "CO2* → CO* + O*", "covered_by": "O*, 12 in the cell, or 10.7 a nm²", "face": "Mo(110)", "about": "Part of a network of reactions for the thermal atomic layer deposition of Mo on itself. The slab was cut from the crystal at rev-vdW-DF2's lattice (a = 3.149 Å), and is 6.7 Å thick, with its lowest 50% of atoms held. In rev-vdW-DF2's tests of this slab with Cl, CO and an adatom, a finer k-mesh than the energies' moved an energy of adsorption by up to 0.03 eV (1.5%), a wider cell (where the site was the same) by 0.02 eV (0.8%), and more held layers by 0.02 eV (0.9%), where the percentages are of those energies' mean size. ", "method": "Plane-wave PAW DFT in our DFT code. rev-vdW-DF2 made the structures and vibrations, from starts that learned potentials proposed, and r²SCAN+rVV10, optB88-vdW and RPBE are single points on those structures. optB88-vdW is close kin to rev-vdW-DF2, so their agreement shows little. RPBE has no dispersion, so it binds large fragments too weakly, to the slab and to each other. A star marks what is adsorbed. Energies are electronic, with no zero-point energy unless they say so. PET-MAD ran with D3 dispersion. The slab is Mo64, with its lowest 32 atoms held, in a cell of 1.12 nm² by 22.5 Å, with a dipole correction. Its k-mesh is 2×2 shifted for structures and 3×3 for energies, which are extrapolated from a Gaussian smearing of 0.2 eV. Each energy had a search for lower electronic states. rev-vdW-DF2's also tested for a magnet, and the other methods have spin only where it found one. In a bond or a structure the slab's atoms are marked (s) and the layer's (l), and z is from the slab's highest atom under the layer alone. Atoms count as bonded within 1.22 times the sum of their covalent radii plus 0.1 Å, and hollows of different stacking aren't told apart. Wavenumbers are with the slab held still, so by the reduced mass the stretch of a bond to one of its atoms is too low, by up to about half where that atom is much the lighter. The layer is held still too, so the stretch of a heavy atom's bond to one of its light atoms can be several times too low. The layer's copies are spectators, and whatever the equation names is added to them. Every structure has that same count, which stay whole on the slab but are arranged anew, and its energy is taken against the layer alone, as its own search arranged it, which needn't be the lowest way. What is added can squeeze the spectators into the rest of a small cell, which can cost more than on a wide face at this coverage. Only a metal atom that is added, bare or in a complex, may bond to spectators, and not if one of its ligands is their like. Any other bond to one counts as another species, and so as another step. Whether such a layer would form, or last at a process's temperature, isn't tested here. Each reactant and product is at its lowest found, in a cell of its own with the whole layer.", "the_layer_alone_in_rev-vdW-DF2": {"copies_by_their_bonds": {"O to 3 Mo": 11, "O to 4 Mo": 1}}, "search": "The learned potential PET-MAD began 18 scans and 40 guesses with the bonds half made, tried tops in 112 further arrangements of the spectators, and refined the lowest. DFT tried 3 of its lowest paths, and a lower one may exist. Moves between sites, of the spectators too, are taken to be faster than the step.", "known_errors": ["Against 15 barriers of small molecules on Ru, Rh, Ir and NiAl, derived from measurements (three are those of functionals that match molecular beams, one of them RPBE), the mean absolute error was 0.41 eV (46% of the mean size) in rev-vdW-DF2, 0.50 (55%) in r²SCAN+rVV10, 0.35 (39%) in optB88-vdW and 0.16 (18%) in RPBE. On average rev-vdW-DF2 put the 7 from the gas 0.56 eV (77%) too low, the 5 splittings on the surface 0.29 eV (31%) too low and the 3 recombinations 0.28 eV (22%) too high. In rev-vdW-DF2, 29 differences between them of over 0.2 eV (0.87 on average) were 58% off, and 86% had the right sign. So rev-vdW-DF2 missed our pass mark (0.2 eV and 25%, with differences under 50% off and 85% right in sign). RPBE met it. Trends between faces are barely tested. No measured case had a halogen, a precursor or a large ligand, or was on Mo or a silicide.", "That check is of clean faces. Among spectators only two values were checked, water's binding among O on Ru and CO's barrier to burning among O on Rh (with 0.44 of a layer, against the measured 0.5), and the mean absolute error was 0.18 eV (20% of the mean size) in rev-vdW-DF2, 0.33 (37%) in r²SCAN+rVV10, 0.18 (21%) in optB88-vdW and 0.27 (30%) in RPBE. These are too few for a pass.", "A lower arrangement may exist. A fragment that is no step's reactant has seldom had such a start.", "Of 161 random states and tops on covered faces, a search twice as long from another seed found one lower by over 0.1 eV for 29 (18%), by 1.12 eV at most, and only a higher one for 25. It found one for 1 of the 2 that had none.", "In 14 random cases with no spin in the narrower cells, VASP's r²SCAN+rVV10 gave the saddles' heights over their two ends within 0.008 eV of this program's on average (1.0% of their mean size), and 0.04 eV at worst."], "outcome": "The top is a saddle that was converged on DFT's forces, with a negative curvature along its mode. DFT relaxations from its two sides gave the structures before and after it. Those could stop at 0.05 eV/Å, so either may be a shelf and no true minimum.", "top_above_the_reactants_eV": {"covered": {"rev-vdW-DF2": 0.16, "r²SCAN+rVV10": 0.27, "optB88-vdW": 0.13, "RPBE": 0.22, "range": "0.14 eV, 72% of their mean size (0.14 eV without RPBE)"}, "clean": {"rev-vdW-DF2": 0.27, "r²SCAN+rVV10": 0.3, "optB88-vdW": 0.24, "RPBE": 0.19}}, "top_above_the_free_molecule_eV": {"covered": {"r²SCAN+rVV10": -0.3, "optB88-vdW": -0.19, "RPBE": 0.7, "signs": "differ, but only by RPBE's"}, "clean": {"rev-vdW-DF2": -1.29, "r²SCAN+rVV10": -1.47, "optB88-vdW": -1.3, "RPBE": -0.39}}, "top_above_the_products_eV": {"covered": {"rev-vdW-DF2": 2.02, "r²SCAN+rVV10": 2.15, "optB88-vdW": 2.02, "RPBE": 2.15, "range": "0.13 eV, 6% of their mean size (0.13 eV without RPBE)"}, "clean": {"rev-vdW-DF2": 1.74, "r²SCAN+rVV10": 1.86, "optB88-vdW": 1.76, "RPBE": 1.77}}, "reaction_energy_eV": {"covered": {"rev-vdW-DF2": -1.86, "r²SCAN+rVV10": -1.88, "optB88-vdW": -1.89, "RPBE": -1.93, "range": "0.07 eV, 4% of their mean size (0.03 eV without RPBE)", "signs": "agree"}, "clean": {"rev-vdW-DF2": -1.47, "r²SCAN+rVV10": -1.56, "optB88-vdW": -1.51, "RPBE": -1.58}}, "rise_of_the_top_from_the_clean_face_eV": {"r²SCAN+rVV10": 1.18, "optB88-vdW": 1.11, "signs": "agree"}, "rates": {"about": "By transition-state theory, at kT/h over the highest in free energy of the top and the two sides, with no tunnelling, diffusion or count of equivalent paths. Where two fragments meet, a constant is per site, and is to be multiplied by both coverages. The adsorbate's atoms vibrate harmonically on a rigid slab, with imaginary modes and those under 50 cm⁻¹ raised to that, which understates the entropy of what is loosely bound. They leave out the layer's own vibrations and the entropy of its arrangements.", "°C": [200, 300, 400], "forward": {"rev-vdW-DF2_zero_point_change_to_the_top_eV": -0.03, "rev-vdW-DF2_prefactor_over_the_top_at_300_°C_per_s": "5.9e+12", "log10_rate_constant_per_s": {"rev-vdW-DF2": [11.4, 11.7, 11.9], "r²SCAN+rVV10": [10.2, 10.6, 11.0], "optB88-vdW": [11.7, 11.9, 12.1], "RPBE": [10.7, 11.1, 11.4], "range": [1.5, 1.3, 1.1], "range_without_RPBE": [1.5, 1.3, 1.1]}}, "backward": {"rev-vdW-DF2_zero_point_change_to_the_top_eV": -0.03, "rev-vdW-DF2_prefactor_over_the_top_at_300_°C_per_s": "3.1e+12", "log10_rate_constant_per_s": {"rev-vdW-DF2": [-8.8, -5.0, -2.4], "r²SCAN+rVV10": [-10.2, -6.2, -3.4], "optB88-vdW": [-8.7, -5.0, -2.4], "RPBE": [-10.1, -6.2, -3.4], "range": [1.5, 1.2, 1.0], "range_without_RPBE": [1.5, 1.2, 1.0]}}, "from_the_gas": {"about": "Of an ideal gas that is trapped at every collision, and then either leaves or takes this step, on 15 sites a nm². It assumes a free way to where the path begins, which may be a ready hole in the layer, so the real chance may be orders of magnitude lower.", "collisions_per_site_and_s_at_10_Pa": [12000.0, 11000.0, 10000.0], "log10_chance_per_collision_if_the_way_in_is_free": {"rev-vdW-DF2": [-0.6, -0.9, -1.1], "r²SCAN+rVV10": [-0.1, -0.3, -0.5], "optB88-vdW": [-0.8, -1.0, -1.2], "RPBE": [-10.1, -8.8, -7.8], "range": [10.0, 8.5, 7.3], "range_without_RPBE": [0.7, 0.7, 0.7]}}}, "in_rev-vdW-DF2": {"apart": {"CO2*": "C to 3 Mo; O to 2 Mo", "CO*": "C to 1 Mo", "O*": "O to 3 Mo"}, "along_the_path": {"before": {"eV_against_the_top_on_the_structures_mesh": -0.12, "parting_C2–O3_Å": 1.33, "bonded": "C to 3 Mo; O to 2 Mo"}, "top": {"eV_against_the_top_on_the_structures_mesh": 0.0, "parting_C2–O3_Å": 1.56, "bonded": "C to 2 Mo; O to 2 Mo"}, "after": {"eV_against_the_top_on_the_structures_mesh": -1.42, "parting_C2–O3_Å": 2.75, "bonded": "C to 1 Mo; O to 3 Mo"}}, "at_the_top": {"bonds_to_the_slab_Å": {"C2–Mo(s)": [2.21, 2.52], "O3–Mo(s)": [2.06, 2.12]}, "own_bonds_Å": {"O1–C2": 1.19, "C2–O3": 1.56}, "bader_charge_e": -1.05, "bader_charges_e": {"O1": -1.06, "C2": 0.94, "O3": -0.93}, "work_function_eV": {"the_layer_alone": 5.94, "with_it": 6.53}, "wavenumbers_cm-1": "351i 65 114 221 360 407 445 668 1747", "to_the_nearest_spectators_Å": ["O3–O(l) 2.77", "O3–O(l) 2.78", "C2–O(l) 3.08"], "structure_Å": "O1 0.00 0.00 2.88; C2 -0.26 -0.19 1.74; O3 -1.58 -0.96 1.42; Mo(s) -1.78 0.42 -0.18; Mo(s) 0.91 0.26 -0.07; Mo(s) -0.91 -2.14 -0.13; O(l) -3.03 1.38 1.07; O(l) -1.25 -3.70 1.12; O(l) 1.73 1.97 0.84"}}, "notes": ["In RPBE the reactant lies above the free molecule at this structure, so barriers and rates from that state mean little there."], "doubts": ["The barrier to getting through the layer from the gas has no estimate here, and may be what limits this step."], "run_times": ["a search for a fragment's layers with the learned potential PET-MAD (89 atoms): 1,288 s on 16 vCPUs (AMD EPYC).", "anneals by molecular dynamics, and relaxations with a learned potential, and not DFT (76 atoms): 125 s on one shared H100.", "relaxations with a learned potential, and not DFT (76 atoms): 2 s on one shared H100.", "rev-vdW-DF2 relaxation of a slab in our DFT code, 5 runs (76 atoms): 40 to 86 s each on 16 vCPUs (AMD EPYC).", "rev-vdW-DF2 single point on a slab in our DFT code, with a search for lower electronic states, 3 runs (76 to 79 atoms): 17 to 321 s each on 16 vCPUs (AMD EPYC).", "a search for a fragment's poses with the learned potential PET-MAD (67 atoms): 138 s on 16 vCPUs (AMD EPYC).", "a search for a step's saddles with the learned potential PET-MAD, 2 runs (67 to 79 atoms): 325 to 1,311 s each on 16 vCPUs (AMD EPYC).", "a search for a fragment's poses among spectators with the learned potential PET-MAD (79 atoms): 173 s on 16 vCPUs (AMD EPYC).", "rev-vdW-DF2 search for a saddle and its ends in our DFT code, with the learned potential PET-MAD choosing the steps (79 atoms): 733 s on 16 vCPUs (AMD EPYC).", "r²SCAN+rVV10 single point on a slab in our DFT code, with a search for lower electronic states, 2 runs (76 to 79 atoms): 117 to 168 s each on 16 vCPUs (AMD EPYC).", "optB88-vdW single point on a slab in our DFT code, with a search for lower electronic states, 2 runs (76 to 79 atoms): 35 to 64 s each on 16 vCPUs (AMD EPYC).", "RPBE single point on a slab in our DFT code, with a search for lower electronic states, 2 runs (76 to 79 atoms): 31 to 51 s each on 16 vCPUs (AMD EPYC).", "rev-vdW-DF2 force constants of an adsorbate by finite differences in our DFT code (79 atoms): 248 s on 16 vCPUs (AMD EPYC)."]}